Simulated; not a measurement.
{"formula": "Sr4Al6CrO16", "space_group": "I-4m2", "property": "Pockels effect", "method": {"name": "r²SCAN perturbation theory for χ⁽²⁾, the Raman tensors, the Born charges and the vibrations at Γ, in a clamped cell at 0 K and at low optical frequency", "program": "The DFT code, with our own scripts for combining those by Veithen, Gonze and Ghosez's formula", "known_error": "In our tests of χ⁽²⁾, from which the electrons' part follows, on 17 crystals with gaps over 1.5 eV in r²SCAN, a main entry was typically 15% from the one measured with infrared light and at worst 3 times it, in NaNO₂, and small entries were far rougher."}, "notes": ["The electrons' response keeps r²SCAN's own gap, which is about 2.8 eV on its k-mesh, though a mesh can miss the band edges. The electrons' part of r doesn't rest on the vibrations, and is given for its own best directions.", "The remaining notes are on the crystal's structure and ground state.", "In a chromate or an alkali metal's vanadate, the gap in r²SCAN can be too wide, as four were by 15 to 23% in our tests."], "values": {"largest_r_pm_per_V": null, "largest_n3r_pm_per_V": null, "largest_n3r_over_the_permittivity_along_the_field_pm_per_V": null, "largest_electrons_part_pm_per_V": 0.58, "refractive_indices_for_light_polarised": {"across c": 1.623, "along c": 1.628}}, "structure": {"cell": {"a": 9.402, "c": 9.552}, "sites": [["Sr", "8g", 0.2435, 0.2435, 0], ["Al", "2a", 0, 0, 0], ["Al", "2b", 0, 0, 0.5], ["Al", "8i", 0.2485, 0, 0.2532], ["Cr", "2c", 0, 0.5, 0.25], ["O", "8h", 0.3388, 0.8388, 0.25], ["O", "8i", 0.1553, 0, 0.0966], ["O", "8i", 0.1635, 0, 0.4145], ["O", "8i", 0.3572, 0, 0.8507]], "relaxed_in": "r²SCAN", "starting_structure": "a calculated one from the Materials Project"}, "ground_state": {"method": "r²SCAN", "program": "dft", "energy_above_hull_meV_per_atom": 8, "magnetic_order": "none"}, "notes_on_the_results": {"notes": ["No r is given. A vibration at Γ is imaginary, at 67i cm⁻¹, so in r²SCAN the crystal would distort, unless zero-point motion or heat holds it. The ions' response is given only at a minimum. That vibration's kinetic energy is 50% Sr and 50% O. Moving the atoms along the vibration at 67i cm⁻¹ would lower the space group to I-4.", "The remaining notes are on the crystal's structure and ground state.", "The crystal lies 8 meV per atom above another structure of this formula, in space group Pna2_1."]}, "run_times": {"this_property": ["r²SCAN DFPT Raman tensors and χ⁽²⁾ with their ground state (27 atoms, 3×3×3 k-mesh, further k-points of its own for the field's response): 55 s on 16 vCPUs (Intel Xeon).", "r²SCAN DFPT Γ-point phonons, permittivity and Born charges with their ground state (27 atoms, 32 k-points, further k-points of its own for the field's response): 57 s on 16 vCPUs (AMD EPYC).", "Together these used 30 vCPU-minutes."]}}